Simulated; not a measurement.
{"formula": "La3CoGaS7", "space_group": "P6_3", "property": "band gap", "method": {"name": "HSE06, without phonons or spin–orbit coupling", "program": "dft", "known_error": "In our tests on 44 magnetic insulators of 3d metals, HSE06 missed the measured gap, mostly an edge of absorption, by 0.7 eV on average, and was usually too wide."}, "notes": ["Whether the gap is direct is judged in the zone of the magnetic cell, which is twice as large as the crystal's primitive cell and folds its bands.", "HSE06 can open a false gap in a magnetic chalcogenide, pnictide or intermetallic compound of V, Cr, Fe, Co or Ni that is really a metal, or make a real gap far too wide: in one of our tests three times the measured one.", "Excitations within a partly filled d shell can absorb light far below this gap.", "The remaining notes are on the crystal's structure and ground state.", "r²SCAN can choose the wrong magnetic order, or give one to a crystal that really has none."], "caution": "The crystal's structure or ground state is in some doubt; see the notes after the results.", "structure": {"cell": {"a": 10.185, "c": 6.088}, "sites": [["La", "6c", 0.143, 0.3736, 0], ["Co", "2a", 0, 0, 0.2938], ["Ga", "2b", "1/3", "2/3", 0.4202], ["S", "2b", "1/3", "2/3", 0.7873], ["S", "6c", 0.0882, 0.2261, 0.553], ["S", "6c", 0.098, 0.5788, 0.2744]], "relaxed_in": "r²SCAN", "starting_structure": "a measured one from the Crystallography Open Database"}, "values": {"band_gap_eV": 2.74, "gap_type": "indirect", "least_direct_gap_eV": 2.85}, "ground_state": {"method": "r²SCAN", "program": "dft", "energy_above_hull_meV_per_atom": 3, "band_gap_eV": 1.08, "magnetic_order": "antiferromagnetic", "kind_of_order_is_decided_in_this_method": false}, "notes_on_the_results": {"notes": ["The remaining notes are on the crystal's structure and ground state.", "The magnetic order is undecided, since the states that were compared may fill their orbitals differently.", "In its magnetic order, a distortion shifts atoms by up to 0.04 Å, which is averaged out in the structure that is given."]}, "run_times": {"this_property": ["HSE06 single point with band energies (48 atoms, 6 k-points, bands at 4 k-points, spin-polarised): 4.0 min on 32 vCPUs (AMD EPYC)."]}}